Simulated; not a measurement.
{"formula": "K4MgPu3O12", "space_group": "Im-3m", "property": "band gap", "method": {"name": "HSE06, without phonons or spin–orbit coupling", "program": "dft", "known_error": "We have no test on such magnets, and in our tests on four magnetic dioxides of actinides HSE06 missed the measured gap by 0.3 eV on average."}, "notes": ["Whether the gap is direct is left open, since the calculated cell is nearly 4 copies of a smaller one, whose bands it folds together.", "HSE06 with spin–orbit coupling isn't set up here for magnets.", "Spin–orbit coupling, which is left out, splits a partly filled f shell, and may change this gap markedly.", "The remaining notes are on the crystal's structure and ground state.", "A partly filled 5f shell has several states in r²SCAN, and a calculation can end in one that is up to 0.1 eV per atom above the lowest, with another gap and another ranking of the magnetic orders.", "r²SCAN puts the filled 5f levels of plutonium too high and the empty ones too low, so the real gap may be much wider than r²SCAN's, as it was by 1.5 to 2 eV in our tests of three dioxides.", "The ground state's two gaps alone don't show whether spin–orbit coupling has inverted the bands.", "r²SCAN can choose the wrong magnetic order, or give one to a crystal that really has none."], "caution": "The crystal's structure or ground state is in some doubt; see the notes after the results.", "values": {"band_gap_eV": 2.11, "gap_type": null, "least_direct_gap_eV": null, "band_gap_with_spin_orbit_eV": null}, "structure": {"cell": {"a": 8.371}, "sites": [["K", "8c", 0.25, 0.25, 0.25], ["Mg", "2a", 0, 0, 0], ["Pu", "6b", 0, 0.5, 0.5], ["O", "12d", 0.25, 0, 0.5], ["O", "12e", 0.2667, 0, 0]], "relaxed_in": "r²SCAN", "starting_structure": "a calculated one from the Alexandria database"}, "ground_state": {"method": "r²SCAN", "program": "dft", "energy_above_hull_meV_per_atom": 42, "band_gap_eV": 0.38, "band_gap_with_spin_orbit_eV": 0.11, "magnetic_order": "ferromagnetic"}, "notes_on_the_results": {"notes": ["The remaining notes are on the crystal's structure and ground state.", "The ground state's moments on plutonium are the spins alone, without the orbital moments that spin–orbit coupling brings. The real moments on plutonium, and their order, may be quite different, or they may vanish."]}, "run_times": {"this_property": ["HSE06 single point with band energies, 2 runs (20 atoms, 3×3×3 k-mesh, bands at 4 k-points, spin-polarised): 2.1 to 2.4 min each on 16 vCPUs (Intel Xeon).", "PBEsol+U single point, 2 runs (20 atoms, 2×2×2 k-mesh, spin-polarised): 13 s each on 4 vCPUs (Intel Xeon).", "PBEsol+U search for the lowest filling of the orbitals (20 atoms, 2×2×2 k-mesh, spin-polarised, light settings): 3.5 min on 4 vCPUs (Intel Xeon).", "Together these used 88 vCPU-minutes."]}}